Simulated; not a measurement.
{"formula": "Cs3KTl2H6", "space_group": "P-3m1", "property": "Bader charges", "method": {"name": "r²SCAN+rVV10, with Bader's analysis of the density", "program": "our DFT code", "known_error": "In our tests on over 100 crystals, our DFT code's and VASP's mean charges of an element differed by 0.01 e in the median, and by about 0.3 e at most, in perchlorates, where our DFT code's match a calculation with all the electrons."}, "notes": ["A Bader charge is not an oxidation state: in a salt it's usually smaller, and in an alloy it also counts how the atoms share the space.", "Our own script averages the atoms' charges, and gives any maximum of the density on a bond between two like atoms of a non-metal or metalloid to those atoms.", "The values leave out spin–orbit coupling.", "The remaining notes are on the crystal's structure and ground state.", "The gap in r²SCAN+rVV10 is typically 20 to 30% too narrow, by our tests."], "structure": {"cell": {"a": 6.472, "c": 8.128}, "sites": [["Cs", "1a", 0, 0, 0], ["Cs", "2d", "1/3", "2/3", 0.3327], ["K", "1b", 0, 0, 0.5], ["Tl", "2d", "1/3", "2/3", 0.841], ["H", "6i", 0.1886, 0.8114, 0.6925]], "relaxed_in": "r²SCAN+rVV10", "starting_structure": "a calculated one from the Alexandria database"}, "values": {"mean_charges_e": {"Cs": 0.77, "K": 0.77, "Tl": 0.1, "H": -0.54}, "mean_basin_volumes_Å3": {"Cs": 39.1, "K": 21.4, "Tl": 37.7, "H": 13.4}}, "ground_state": {"method": "r²SCAN+rVV10", "program": "our DFT code", "energy_above_hull_meV_per_atom": 0, "magnetic_order": "none"}, "run_times": {"this_property": ["Our DFT code, r²SCAN+rVV10 single point with Bader charges (12 atoms, 144 k-points): 24 s on 4 vCPUs (Intel Xeon)."]}}